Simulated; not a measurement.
{"formula": "RbAgPuS3", "space_group": "P2_1/m", "property": "relaxed structure and formation energy", "method": {"name": "r²SCAN+rVV10", "program": "dft", "known_error": "On compounds of Pa to Cm in our tests, with or without rVV10, it missed over 50 measured formation enthalpies by 0.07 to 0.08 eV per atom and 147 volumes by 2.2% on average."}, "notes": ["A learned potential took the relaxation's first steps, and DFT finished it. No distortion of lower symmetry was looked for, except any that an order of spins or orbitals brings, so the crystal may be unstable against one.", "The values with spin–orbit coupling rest on a further run, with no atom moved and the spins started along c. All the others leave it out. With Pa to Cm we haven't tested the coupling's effect on the formation energy against measurement, and it can differ much between functionals and between programs.", "The hull is built from a list of measured and predicted phases of these elements, in the same method. Most of those were relaxed by a learned potential and then loosely by DFT, which in a few left the potential's cell as it was.", "In our tests the cohesive energies of 22 transition metals missed by 0.4 eV per atom on average, and a compound carries its elements' errors in proportion.", "In our tests the cohesive energies of Th to Cm missed by up to 1 eV per atom.", "The density takes Pu's mass number as 244.", "A label such as S1 counts that element's sites, in the structure's order.", "The formation energy is relative to bcc Rb, fcc Ag, distorted δ-Pu (not its usual form, antiferromagnetic in r²SCAN+rVV10, unlike the real metal) and orthorhombic S₈.", "A partly filled 5f shell has several states in r²SCAN, and a calculation can end in one that is up to 0.1 eV per atom above the lowest, with another gap and another ranking of the magnetic orders.", "The moments on plutonium are the spins alone, without the orbital moment, which opposes the spin and is usually as large or larger. The real moments on plutonium, and their order, may be quite different, or they may vanish. With five 5f electrons plutonium's real moment is about 1 μB at most, and with six it is zero, so a larger spin here doesn't mean a larger real moment.", "Plutonium has no stable isotope, so this crystal is radioactive.", "r²SCAN+rVV10 can choose the wrong magnetic order, or give one to a crystal that really has none."], "caution": "Some of these results are doubtful; see the notes after them.", "values": {"formation_energy_eV_per_atom": -1.373, "energy_above_hull_meV_per_atom": 42, "cohesive_energy_eV_per_atom": 4.2, "band_gap_eV": 0.25, "gap_is_direct": false, "least_direct_gap_eV": 0.42, "density_g_per_cm3": 5.55, "volume_Å3_per_atom": 26.62, "magnetic_order": "ferromagnetic", "kind_of_order_is_decided_in_this_method": false, "net_moment_μB_per_formula_unit": 4.0, "formation_energy_with_spin_orbit_eV_per_atom": -1.384, "band_gap_with_spin_orbit_eV": 0.28, "dimensions_of_bonding": 3, "is_polar": false, "nearest_neighbours_Å": {"Ag–S": 2.51, "Pu–S": 2.64, "Rb–S": 3.36}, "neighbours": {"Rb": "7 S at 3.36 to 3.52 Å", "Ag": "4 S (1 at 2.51, 2 at 2.59 and 1 at 2.64 Å), 2 Ag at 2.82 Å and 2 Pu at 3.34 Å [AgS₄ tetrahedron, angles 104 to 115°]", "Pu": "6 S at 2.64 to 2.75 Å and 2 Ag at 3.34 Å [PuS₆ octahedron, angles 82 to 99°]", "S1": "1 Ag at 2.51 Å, 2 Pu at 2.71 Å and 3 Rb (1 at 3.48 and 2 at 3.52 Å)", "S2": "3 Pu (1 at 2.73 and 2 at 2.75 Å) and 2 Rb at 3.36 Å", "S3": "3 Ag (2 at 2.59 and 1 at 2.64 Å), 1 Pu at 2.64 Å and 2 Rb at 3.43 Å"}, "shortest_distances_of_other_pairs_Å": {"Rb–Ag": 3.77}, "lowest_mixture_of_other_formulas": [{"formula": "RbPuS2", "space_group": "R-3m", "share_of_atoms": 0.4, "formation_energy_eV_per_atom": -1.953, "structure_is_by_analogy": true}, {"formula": "RbAg5S3", "space_group": "P-62c", "share_of_atoms": 0.3, "formation_energy_eV_per_atom": -0.38, "structure_is_from": "the Materials Project"}, {"formula": "RbPu2S6", "space_group": "Immm", "share_of_atoms": 0.3, "formation_energy_eV_per_atom": -1.566, "structure_is_by_analogy": true}], "energy_above_that_mixture_meV_per_atom": -8}, "structure": {"cell": {"a": 8.609, "b": 4.122, "c": 9.448, "beta": 107.67}, "sites": [["Rb", "2e", 0.2192, 0.25, 0.2598], ["Ag", "2e", 0.0754, 0.25, 0.5991], ["Pu", "2e", 0.6804, 0.25, 0.1523], ["S", "2e", 0.1256, 0.25, 0.8747], ["S", "2e", 0.5326, 0.25, 0.8526], ["S", "2e", 0.7629, 0.25, 0.4458]], "relaxed_in": "r²SCAN+rVV10", "before_relaxation": {"source": "a calculated one from the Alexandria database", "space_group": "P2_1/m", "cell": {"a": 8.841, "b": 4.118, "c": 9.606, "beta": 108.72}, "sites": [["Rb", "2e", 0.2164, 0.25, 0.2544], ["Ag", "2e", 0.0776, 0.25, 0.6009], ["Pu", "2e", 0.6762, 0.25, 0.1509], ["S", "2e", 0.1336, 0.25, 0.8749], ["S", "2e", 0.5305, 0.25, 0.8566], ["S", "2e", 0.7665, 0.25, 0.4441]]}}, "notes_on_the_results": {"notes": ["Another state ties with parallel spins, which are shown by convention.", "Through its 4 S, Ag shares edges with 2 Ag and 2 Pu, and corners with 2 Ag (Ag–S–Ag 105°) and 1 Pu. Through its 6 S, Pu shares edges with 2 Ag and 4 Pu, and a corner with 1 Ag. That count leaves out Rb.", "The crystal lies 42 meV per atom above another structure of this formula, one built by analogy with a form of RbAgUS₃, in space group Cmcm. That structure has a formation energy of −1.415 eV per atom and 25.5 Å³ per atom, and is listed with 12 atoms in its primitive cell. On its own mesh of k-points, that structure's gap is 0.3 eV in r²SCAN+rVV10 (a full calculation may find another magnetic order, and a gap that differs by about 1 eV).", "The magnetic order is undecided, since the lowest states are too close to rank with confidence.", "The gap depends on the order: in r²SCAN+rVV10 and on the same k-points, another state, with opposed spins and no net moment, has a gap that is 0.09 eV wider.", "The band gap is indirect, from Γ to a point near k = (0.44, 0.37, −0.45). Both edges of the gap belong to the majority spin. The least direct gap within one spin lies at Γ. r²SCAN puts the filled 5f levels of plutonium too high and the empty ones too low, so the real gap may be much wider than r²SCAN's. Here k is in the reciprocal axes of the conventional cell.", "Spin–orbit coupling changes the gap by at most a third, and on average narrows the direct gaps by under a third of the least one, so the bands are taken not to be inverted by it."]}, "run_times": {"relaxation_and_ground_state": ["The learned potential PET-OMat, first guess at the structure, which DFT may not use (12 atoms): 13 s on 4 vCPUs (AMD EPYC).", "r²SCAN+rVV10 single point (12 atoms, 32 k-points, spin-polarised): 1.8 min on 4 vCPUs (Intel Xeon).", "r²SCAN+rVV10 single point, 18 runs (spin-polarised): from 15 s (12 atoms, 72 k-points, light settings) to 5.4 min (48 atoms, 18 k-points, light settings) on 16 vCPUs, summing to 19 min.", "r²SCAN+rVV10 single point (48 atoms, 48 k-points, spin-polarised): 49 min on 32 vCPUs (AMD EPYC).", "r²SCAN+rVV10 relaxation (12 atoms, 60 k-points, spin-polarised, 10 steps): 3.4 min on 16 vCPUs (Intel Xeon).", "r²SCAN+rVV10 relaxation (48 atoms, 18 k-points, spin-polarised, 6 steps): 58 min on 32 vCPUs (Intel Xeon).", "r²SCAN+rVV10 relaxation, with its SCF unconverged (48 atoms, 18 k-points, spin-polarised): 15 min on 16 vCPUs (Intel Xeon).", "r²SCAN+rVV10 single point, with its SCF unconverged (48 atoms, 48 k-points, spin-polarised): 61 min on 16 vCPUs (Intel Xeon).", "r²SCAN+rVV10 single point with band energies, 3 runs (12 atoms, spin-polarised): from 26 s (36 k-points, bands at 17 k-points) to 1.9 min (192 k-points, bands at 130 k-points) on 16 vCPUs, summing to 3.0 min.", "r²SCAN+rVV10+SOC single point with band energies, 2 runs (12 atoms, 36 k-points): 1.7 min (bands at 17 k-points) and 12 min (with a search for the band edges over many further k-points) on 16 vCPUs.", "Together these used 88 vCPU-hours."]}}